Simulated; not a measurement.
{"formula": "CsAgP2O6", "space_group": "P2_1/c", "property": "electric field gradients and quadrupole couplings", "method": {"name": "r²SCAN", "program": "dft", "known_error": "In our tests on 74 crystals, 83 quadrupole couplings of various elements lay typically 10% from the measured ones, and within 25% four times in five, though small ones can be far off."}, "notes": ["The gradients are for atoms at rest. Vzz is the tensor's principal value of largest size. A coupling is the size of eQVzz/h, for the isotope's tabulated quadrupole moment Q (Stone, IAEA, INDC(NDS)-0833, 2021). A site's number counts its element's sites in the structure's order.", "The remaining notes are on the crystal's structure and ground state.", "r²SCAN puts Cu's and Ag's filled d levels too high, so such a compound's gap is typically 0.8 to 1.5 eV too narrow, and can close."], "caution": "Some of these results are doubtful; see the notes after them.", "values": {"sites": {"Cs": {"Vzz_1e21_V_per_m2": -4.59, "asymmetry": 0.89, "isotope": "133Cs", "quadrupole_coupling_size_MHz": 0.381, "highest_NQR_line_MHz": 0.075}, "Ag": {"Vzz_1e21_V_per_m2": -7.44, "asymmetry": 0.52}, "P1": {"Vzz_1e21_V_per_m2": -8.08, "asymmetry": 0.6}, "P2": {"Vzz_1e21_V_per_m2": -7.86, "asymmetry": 0.54}, "O1": {"Vzz_1e21_V_per_m2": 7.88, "asymmetry": 0.28, "Vzz_axis": "towards a neighbouring P", "isotope": "17O", "quadrupole_coupling_size_MHz": 4.88, "highest_NQR_line_MHz": 1.44}, "O2": {"Vzz_1e21_V_per_m2": 13.3, "asymmetry": 0.38, "Vzz_axis": "at 23° to its shortest bond (to P)", "isotope": "17O", "quadrupole_coupling_size_MHz": 8.26, "highest_NQR_line_MHz": 2.41}, "O3": {"Vzz_1e21_V_per_m2": 8.22, "asymmetry": 0.14, "Vzz_axis": "towards a neighbouring P", "isotope": "17O", "quadrupole_coupling_size_MHz": 5.09, "highest_NQR_line_MHz": 1.52}, "O4": {"Vzz_1e21_V_per_m2": 7.72, "asymmetry": 0.38, "Vzz_axis": "towards a neighbouring P", "isotope": "17O", "quadrupole_coupling_size_MHz": 4.78, "highest_NQR_line_MHz": 1.4}, "O5": {"Vzz_1e21_V_per_m2": 13.4, "asymmetry": 0.35, "Vzz_axis": "at 22° to its shortest bond (to P)", "isotope": "17O", "quadrupole_coupling_size_MHz": 8.28, "highest_NQR_line_MHz": 2.43}, "O6": {"Vzz_1e21_V_per_m2": 8.38, "asymmetry": 0.26, "Vzz_axis": "towards a neighbouring P", "isotope": "17O", "quadrupole_coupling_size_MHz": 5.19, "highest_NQR_line_MHz": 1.54}}}, "structure": {"cell": {"a": 6.475, "b": 13.712, "c": 7.501, "beta": 98.35}, "sites": [["Cs", "4e", 0.2377, 0.1591, 0.2446], ["Ag", "4e", 0.3122, 0.0277, 0.6864], ["P", "4e", 0.1823, 0.6385, 0.8682], ["P", "4e", 0.3268, 0.6668, 0.5163], ["O", "4e", 0.0305, 0.1504, 0.5828], ["O", "4e", 0.1625, 0.6684, 0.6581], ["O", "4e", 0.23, 0.6124, 0.3539], ["O", "4e", 0.2952, 0.5436, 0.8977], ["O", "4e", 0.3409, 0.7188, 0.9677], ["O", "4e", 0.459, 0.1423, 0.894]], "relaxed_in": "r²SCAN", "starting_structure": "a calculated one from the Materials Cloud three-dimensional crystals database, as copied in the data set Massive Atomic Diversity"}, "ground_state": {"method": "r²SCAN", "program": "dft", "energy_above_hull_meV_per_atom": 0, "magnetic_order": "none"}, "notes_on_the_results": {"notes": ["By Löwdin's projections, O2's p orbital along the axis of Vzz holds 1.48 electrons, and the two across it 1.80 each on average; O5's p orbital along the axis of Vzz holds 1.48 electrons, and the two across it 1.80 each on average; O6's p orbital along the axis of Vzz holds 1.56 electrons, and the two across it 1.76 each on average. These counts move charge from anions to cations, so they compare only between sites with like neighbours, and to about 0.03 electron. In our tests such counts followed large changes of a gradient, but not always those of about 10%.", "Where the asymmetry is near 1, Vzz's sign and axis say little."]}, "run_times": {"this_property": ["r²SCAN single point with electric field gradients (40 atoms, 60 k-points): 22 s on 16 vCPUs (AMD EPYC).", "r²SCAN single point (40 atoms, 60 k-points): 32 s on 16 vCPUs (AMD EPYC).", "Together these used 14 vCPU-minutes."]}}